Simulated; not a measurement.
{"material": "amorphous MgO on Ge", "family": "amorphous insulators on silicon, germanium and other cubic channels", "design": {"channel": "Ge", "host": "Mg", "guest": null, "share": 0.3, "nitrogen": 0}, "what": "one periodic stack of amorphous MgO and Ge(001), with two interfaces", "formula": "Mg80Ge88O96", "method": "A stack is periodic, with two abrupt interfaces on Ge(001), and has no native oxide, interlayer, hydrogen or fixed charge. The insulator has just enough extra anions to take the electrons of the faces' cut bonds. The insulator was melted and quenched between the faces by the learned potential PET-MAD, with every mass set to 25 u, under restraints that keep the channel whole, its back bonds free of anions, the anions apart and the film unpolarised. Then r²SCAN relaxed it for up to about eight steps at one k-point, with the channel's inner planes held, and lined up the two sides by the potentials at their atoms. The insulator's edges are medians over 6 cells of the glass alone, which PET-MAD quenched and r²SCAN relaxed. They are from PBE0 with 1/ε∞ of exact exchange, in one snapshot of PET-MAD's zero-point and 300 K vibrations. The channel's edges are HSE06's at r²SCAN's lattice, with the valence edge raised as spin–orbit coupling raises r²SCAN's. The code is our DFT code, but for the channel's lattice and spin–orbit shift and the glass's ε∞, which are VASP's.", "check_against_measurements": {"summary": "This method failed its check, against internal photoemission from one group on 12 channels and photoemission from seven groups on silicon. Between channels, a change in the insulator's conduction edge over the channel's valence edge was 0.68 eV off (root mean square), where 0.5 was allowed and predicting no change gives 0.70. A change of insulator was 0.69 eV off for electrons, against 0.64, and 0.87 for holes, against 0.92. Without silica, both were about twice as far off as predicting no change. Against internal photoemission, the conduction edges of insulators other than silica lay 0.5 eV too low on silicon, on average, and 0.5 eV too high on germanium. Barriers for holes were 0.7 eV too high on average, and Al₂O₃'s and HfO₂'s on silicon 0.9 to 2.3 eV too high. Nine of the alloy channels weren't compared, SiGe among them. The channel's gap, which the barrier for electrons subtracts, is unchecked, as are the density, the permittivity and the bonds.", "properties": {}}, "caveats": ["The potential feels no long-range field, and it sets where the ions near the interface end up, and so the interface's dipole. Melting eight pairs again in r²SCAN moved their mean barriers by up to 0.7 eV, and the standard errors leave that out.", "A stack has a gap if r²SCAN gives it over 0.3 eV at its one k-point. The others are averaged in, and the mean is unsound if they are the majority.", "By our own rule, a cell is partly crystallised if its cations' strongest Bragg peak is over half a perfect crystal's. Glassy ones have 0.15 to 0.4 of it, and some lie between.", "The hybrid's gaps of these glasses can miss those of real films by about 2 eV either way. Silica's is 9.9 eV against a measured 8.9 (Afanas'ev and Stesmans, 2000)."], "this_stack": {"electron_barrier_ev": 2.768, "hole_barrier_ev": 2.274, "r2scan_gap_at_one_k_point_ev": 0.967}, "mean_of_all_stacks": {"electron_barrier_ev": 2.415, "hole_barrier_ev": 2.627, "percent_with_a_gap": 100.0}, "partly_crystallised": false, "strongest_bragg_peak_of_the_cations": 0.181, "mean_atom_of_the_channel_faces": {"bonds_to_insulator_anions": 2.0, "bonds_to_insulator_cations": 0.125, "bonds_along_the_face": 0.0, "share_with_under_four_bonds": 0.0}, "largest_force_left_ev_angstrom": 0.032, "quench_ps": 14.1, "structure_from_learned_potential": {"lattice_angstrom": [[11.361, 0.0, 0.0], [0.0, 11.361, 0.0], [0.0, 0.0, 32.722]], "sites_fractional": [["Ge", 0.0248, 0.0409, 0.4341], ["Ge", 0.2673, 0.2219, 0.4349], ["Ge", 0.0313, 0.5225, 0.4354], ["Ge", 0.2429, 0.7533, 0.4387], ["Ge", 0.5287, 0.0182, 0.4277], ["Ge", 0.7286, 0.2418, 0.4303], ["Ge", 0.5257, 0.5053, 0.4308], ["Ge", 0.7411, 0.723, 0.4407], ["Ge", 0.1429, 0.3727, 0.3955], ["Ge", 0.3856, 0.1178, 0.385], ["Ge", 0.1241, 0.8823, 0.394], ["Ge", 0.3801, 0.6321, 0.3946], ["Ge", 0.6316, 0.3785, 0.385], ["Ge", 0.8816, 0.1381, 0.3896], ["Ge", 0.6434, 0.8687, 0.3932], ["Ge", 0.8823, 0.6255, 0.393], ["Ge", 0.0084, 0.261, 0.3482], ["Ge", 0.2483, 0.997, 0.3469], ["Ge", 0.001, 0.7553, 0.349], ["Ge", 0.256, 0.5044, 0.3498], ["Ge", 0.5016, 0.2538, 0.3449], ["Ge", 0.7583, 0.0023, 0.3485], ["Ge", 0.5051, 0.7538, 0.3495], ["Ge", 0.7595, 0.5063, 0.3464], ["Ge", 0.125, 0.125, 0.3038], ["Ge", 0.375, 0.375, 0.3038], ["Ge", 0.125, 0.625, 0.3038], ["Ge", 0.375, 0.875, 0.3038], ["Ge", 0.625, 0.125, 0.3038], ["Ge", 0.875, 0.375, 0.3038], ["Ge", 0.625, 0.625, 0.3038], ["Ge", 0.875, 0.875, 0.3038], ["Ge", 0.0, 0.0, 0.2604], ["Ge", 0.25, 0.25, 0.2604], ["Ge", 0.0, 0.5, 0.2604], ["Ge", 0.25, 0.75, 0.2604], ["Ge", 0.5, 0.0, 0.2604], ["Ge", 0.75, 0.25, 0.2604], ["Ge", 0.5, 0.5, 0.2604], ["Ge", 0.75, 0.75, 0.2604], ["Ge", 0.125, 0.375, 0.217], ["Ge", 0.375, 0.125, 0.217], ["Ge", 0.125, 0.875, 0.217], ["Ge", 0.375, 0.625, 0.217], ["Ge", 0.625, 0.375, 0.217], ["Ge", 0.875, 0.125, 0.217], ["Ge", 0.625, 0.875, 0.217], ["Ge", 0.875, 0.625, 0.217], ["Ge", 0.0, 0.25, 0.1736], ["Ge", 0.25, 0.0, 0.1736], ["Ge", 0.0, 0.75, 0.1736], ["Ge", 0.25, 0.5, 0.1736], ["Ge", 0.5, 0.25, 0.1736], ["Ge", 0.75, 0.0, 0.1736], ["Ge", 0.5, 0.75, 0.1736], ["Ge", 0.75, 0.5, 0.1736], ["Ge", 0.125, 0.125, 0.1302], ["Ge", 0.375, 0.375, 0.1302], ["Ge", 0.125, 0.625, 0.1302], ["Ge", 0.375, 0.875, 0.1302], ["Ge", 0.625, 0.125, 0.1302], ["Ge", 0.875, 0.375, 0.1302], ["Ge", 0.625, 0.625, 0.1302], ["Ge", 0.875, 0.875, 0.1302], ["Ge", 0.9978, 0.0016, 0.0853], ["Ge", 0.2548, 0.2501, 0.0857], ["Ge", 0.0084, 0.4934, 0.088], ["Ge", 0.2471, 0.7553, 0.0864], ["Ge", 0.5097, 0.9957, 0.0876], ["Ge", 0.7496, 0.2504, 0.0856], ["Ge", 0.5019, 0.5015, 0.0846], ["Ge", 0.7492, 0.7533, 0.0842], ["Ge", 0.134, 0.3764, 0.0411], ["Ge", 0.3956, 0.1298, 0.0467], ["Ge", 0.1282, 0.8866, 0.0412], ["Ge", 0.3828, 0.6417, 0.0436], ["Ge", 0.6271, 0.3738, 0.0402], ["Ge", 0.8783, 0.1294, 0.041], ["Ge", 0.6337, 0.8887, 0.038], ["Ge", 0.8877, 0.6232, 0.0475], ["Ge", 0.9861, 0.2715, 0.9976], ["Ge", 0.2655, 0.0204, 0.0036], ["Ge", 0.0321, 0.7232, 0.0033], ["Ge", 0.2571, 0.5184, 0.0013], ["Ge", 0.5364, 0.2183, 0.996], ["Ge", 0.757, 0.0218, 0.9905], ["Ge", 0.4599, 0.8087, 0.0003], ["Ge", 0.7785, 0.4875, 0.0044], ["O", 0.7321, 0.334, 0.8975], ["Mg", 0.7996, 0.8817, 0.7045], ["O", 0.0173, 0.1349, 0.7128], ["O", 0.998, 0.234, 0.523], ["Mg", 0.1969, 0.3857, 0.7036], ["Mg", 0.8623, 0.1609, 0.5031], ["O", 0.1446, 0.8851, 0.7298], ["Mg", 0.2264, 0.4326, 0.7913], ["Mg", 0.7698, 0.5564, 0.7995], ["Mg", 0.0046, 0.5932, 0.5894], ["Mg", 0.8671, 0.6209, 0.9201], ["Mg", 0.7207, 0.5643, 0.6976], ["Mg", 0.3613, 0.2741, 0.6523], ["O", 0.1864, 0.4007, 0.5219], ["O", 0.4722, 0.2513, 0.9488], ["O", 0.8938, 0.8843, 0.7548], ["O", 0.6773, 0.4054, 0.8144], ["O", 0.3601, 0.5774, 0.5188], ["Mg", 0.3027, 0.2833, 0.9489], ["Mg", 0.169, 0.2226, 0.514], ["O", 0.434, 0.0466, 0.5585], ["Mg", 0.1201, 0.1355, 0.9193], ["Mg", 0.5301, 0.6087, 0.5089], ["O", 0.3538, 0.9097, 0.9796], ["O", 0.5061, 0.7627, 0.9526], ["Mg", 0.6003, 0.0417, 0.8388], ["O", 0.7447, 0.5599, 0.959], ["Mg", 0.8692, 0.1285, 0.6788], ["O", 0.0722, 0.9577, 0.5579], ["O", 0.5238, 0.7731, 0.5333], ["Mg", 0.3641, 0.268, 0.8656], ["Mg", 0.4078, 0.5291, 0.9035], ["Mg", 0.1998, 0.6862, 0.8453], ["Mg", 0.9219, 0.9349, 0.5282], ["O", 0.802, 0.75, 0.4893], ["O", 0.0493, 0.002, 0.8936], ["Mg", 0.61, 0.0929, 0.745], ["Mg", 0.8463, 0.0471, 0.7723], ["Mg", 0.5179, 0.8553, 0.7011], ["Mg", 0.9325, 0.6564, 0.5147], ["Mg", 0.7482, 0.501, 0.5966], ["Mg", 0.9403, 0.3349, 0.6326], ["O", 0.8452, 0.5798, 0.6494], ["Mg", 0.7876, 0.9412, 0.5991], ["O", 0.2197, 0.2694, 0.8966], ["O", 0.0396, 0.4231, 0.5906], ["Mg", 0.3815, 0.7002, 0.5591], ["Mg", 0.6001, 0.0867, 0.663], ["O", 0.8774, 0.3817, 0.9827], ["Mg", 0.9195, 0.0783, 0.8616], ["Mg", 0.2065, 0.352, 0.5883], ["Mg", 0.9996, 0.5672, 0.6738], ["Mg", 0.9459, 0.3137, 0.7233], ["Mg", 0.8355, 0.8033, 0.8028], ["Mg", 0.4921, 0.4817, 0.5947], ["O", 0.6162, 0.5161, 0.5497], ["Mg", 0.5249, 0.3224, 0.8191], ["O", 0.0326, 0.4016, 0.6821], ["O", 0.8752, 0.8999, 0.8522], ["O", 0.5057, 0.172, 0.8557], ["Mg", 0.8935, 0.3524, 0.917], ["Mg", 0.5417, 0.9175, 0.5918], ["Mg", 0.5514, 0.6941, 0.6351], ["O", 0.3348, 0.2659, 0.7131], ["Mg", 0.3499, 0.656, 0.731], ["Mg", 0.4533, 0.768, 0.8946], ["Mg", 0.3108, 0.8236, 0.633], ["O", 0.2259, 0.1281, 0.9676], ["O", 0.3395, 0.3169, 0.8095], ["O", 0.2795, 0.0583, 0.7588], ["O", 0.0108, 0.0657, 0.8052], ["O", 0.7749, 0.3326, 0.6065], ["O", 0.8226, 0.9729, 0.9459], ["Mg", 0.1253, 0.643, 0.9224], ["Mg", 0.0422, 0.7782, 0.7613], ["Mg", 0.7154, 0.3476, 0.7514], ["Mg", 0.7822, 0.2777, 0.8409], ["O", 0.4604, 0.994, 0.474], ["Mg", 0.2827, 0.8878, 0.7665], ["O", 0.1468, 0.6284, 0.4521], ["Mg", 0.1341, 0.778, 0.6839], ["O", 0.2624, 0.4129, 0.6461], ["Mg", 0.4073, 0.899, 0.5185], ["Mg", 0.7907, 0.7373, 0.6395], ["O", 0.6691, 0.7886, 0.6012], ["Mg", 0.6846, 0.7086, 0.8614], ["Mg", 0.9936, 0.535, 0.7593], ["O", 0.3938, 0.3471, 0.5751], ["Mg", 0.2585, 0.5829, 0.6413], ["O", 0.1879, 0.1814, 0.5711], ["O", 0.8796, 0.8835, 0.6491], ["O", 0.8801, 0.8173, 0.5674], ["O", 0.773, 0.2954, 0.4781], ["Mg", 0.7299, 0.7225, 0.5504], ["Mg", 0.0063, 0.3988, 0.5323], ["O", 0.0043, 0.2374, 0.946], ["O", 0.3372, 0.2379, 0.4838], ["Mg", 0.1009, 0.0377, 0.7526], ["O", 0.3153, 0.4946, 0.7429], ["O", 0.6894, 0.7118, 0.8021], ["Mg", 0.6086, 0.2161, 0.9052], ["O", 0.7651, 0.7666, 0.9112], ["O", 0.5105, 0.4302, 0.4779], ["O", 0.0928, 0.6679, 0.6337], ["Mg", 0.5711, 0.8301, 0.7941], ["O", 0.5685, 0.8694, 0.8598], ["Mg", 0.491, 0.1388, 0.506], ["O", 0.0611, 0.6497, 0.721], ["O", 0.9306, 0.0135, 0.4752], ["Mg", 0.0192, 0.8578, 0.6091], ["O", 0.833, 0.226, 0.781], ["Mg", 0.7316, 0.183, 0.5808], ["O", 0.6737, 0.7488, 0.6902], ["O", 0.9606, 0.2761, 0.8594], ["Mg", 0.102, 0.3863, 0.8759], ["O", 0.6539, 0.0468, 0.609], ["Mg", 0.6476, 0.4685, 0.8744], ["O", 0.1524, 0.6275, 0.9834], ["O", 0.5607, 0.6212, 0.8917], ["O", 0.9735, 0.5075, 0.4846], ["O", 0.004, 0.5044, 0.9076], ["O", 0.8033, 0.5722, 0.8625], ["O", 0.1452, 0.1321, 0.4551], ["O", 0.4974, 0.0264, 0.7066], ["O", 0.056, 0.738, 0.8774], ["Mg", 0.3395, 0.0851, 0.7016], ["O", 0.2811, 0.1177, 0.647], ["O", 0.4346, 0.7965, 0.7549], ["Mg", 0.0177, 0.1285, 0.5722], ["O", 0.3057, 0.6694, 0.8922], ["O", 0.6039, 0.2275, 0.5404], ["O", 0.9714, 0.1545, 0.6295], ["O", 0.296, 0.7114, 0.68], ["Mg", 0.9484, 0.8612, 0.9126], ["O", 0.3054, 0.8506, 0.5708], ["O", 0.6576, 0.983, 0.7866], ["O", 0.9793, 0.7359, 0.9534], ["O", 0.4005, 0.6258, 0.6098], ["O", 0.8515, 0.5835, 0.559], ["O", 0.0887, 0.6755, 0.5404], ["Mg", 0.4561, 0.384, 0.7307], ["O", 0.2673, 0.817, 0.4869], ["O", 0.0747, 0.369, 0.7662], ["Mg", 0.1908, 0.5699, 0.5097], ["Mg", 0.0628, 0.9019, 0.8435], ["O", 0.6477, 0.1263, 0.9712], ["O", 0.5395, 0.2435, 0.7637], ["O", 0.4742, 0.8569, 0.6431], ["O", 0.3121, 0.4588, 0.9552], ["O", 0.4783, 0.3996, 0.8744], ["Mg", 0.0008, 0.242, 0.8013], ["Mg", 0.1653, 0.8291, 0.5371], ["O", 0.6068, 0.4397, 0.7138], ["Mg", 0.1083, 0.0814, 0.6594], ["O", 0.7989, 0.2848, 0.6916], ["Mg", 0.9793, 0.5959, 0.8505], ["O", 0.1561, 0.9136, 0.6409], ["Mg", 0.4902, 0.2012, 0.5851], ["Mg", 0.2662, 0.0376, 0.5892], ["Mg", 0.364, 0.3984, 0.5168], ["O", 0.1426, 0.5188, 0.8354], ["Mg", 0.6447, 0.6812, 0.9408], ["O", 0.5312, 0.241, 0.6434], ["Mg", 0.6485, 0.3757, 0.5152], ["O", 0.1775, 0.8164, 0.8077], ["O", 0.9431, 0.6626, 0.797], ["Mg", 0.3648, 0.1988, 0.7697], ["O", 0.8393, 0.0691, 0.554], ["O", 0.7398, 0.1008, 0.869], ["Mg", 0.6625, 0.3547, 0.6593], ["O", 0.6174, 0.1386, 0.448], ["O", 0.7366, 0.0448, 0.7045], ["O", 0.6212, 0.621, 0.4539], ["O", 0.8307, 0.489, 0.7464], ["Mg", 0.7371, 0.9313, 0.8925], ["O", 0.6147, 0.5244, 0.636]]}, "structure_after_r2scan": {"lattice_angstrom": [[11.361, 0.0, 0.0], [0.0, 11.361, 0.0], [0.0, 0.0, 32.722]], "sites_fractional": [["Ge", 0.0136, 0.0324, 0.4332], ["Ge", 0.2547, 0.2134, 0.4337], ["Ge", 0.0242, 0.5159, 0.4325], ["Ge", 0.232, 0.7465, 0.4375], ["Ge", 0.5214, 0.0108, 0.4262], ["Ge", 0.7193, 0.2378, 0.4296], ["Ge", 0.5199, 0.5037, 0.4304], ["Ge", 0.7362, 0.7164, 0.4396], ["Ge", 0.1386, 0.3684, 0.3945], ["Ge", 0.3791, 0.1134, 0.3847], ["Ge", 0.1188, 0.8782, 0.393], ["Ge", 0.3755, 0.6306, 0.3949], ["Ge", 0.6252, 0.3763, 0.3849], ["Ge", 0.8756, 0.1359, 0.3895], ["Ge", 0.6407, 0.865, 0.3931], ["Ge", 0.8765, 0.6205, 0.3916], ["Ge", 0.0047, 0.257, 0.3475], ["Ge", 0.2441, 0.9935, 0.3459], ["Ge", 0.9971, 0.7517, 0.348], ["Ge", 0.2532, 0.502, 0.3493], ["Ge", 0.4968, 0.25, 0.3448], ["Ge", 0.755, 0.9998, 0.348], ["Ge", 0.5029, 0.7506, 0.3491], ["Ge", 0.7546, 0.5017, 0.3455], ["Ge", 0.125, 0.125, 0.3038], ["Ge", 0.375, 0.375, 0.3038], ["Ge", 0.125, 0.625, 0.3038], ["Ge", 0.375, 0.875, 0.3038], ["Ge", 0.625, 0.125, 0.3038], ["Ge", 0.875, 0.375, 0.3038], ["Ge", 0.625, 0.625, 0.3038], ["Ge", 0.875, 0.875, 0.3038], ["Ge", 0.0, 0.0, 0.2604], ["Ge", 0.25, 0.25, 0.2604], ["Ge", 0.0, 0.5, 0.2604], ["Ge", 0.25, 0.75, 0.2604], ["Ge", 0.5, 0.0, 0.2604], ["Ge", 0.75, 0.25, 0.2604], ["Ge", 0.5, 0.5, 0.2604], ["Ge", 0.75, 0.75, 0.2604], ["Ge", 0.125, 0.375, 0.217], ["Ge", 0.375, 0.125, 0.217], ["Ge", 0.125, 0.875, 0.217], ["Ge", 0.375, 0.625, 0.217], ["Ge", 0.625, 0.375, 0.217], ["Ge", 0.875, 0.125, 0.217], ["Ge", 0.625, 0.875, 0.217], ["Ge", 0.875, 0.625, 0.217], ["Ge", 0.0, 0.25, 0.1736], ["Ge", 0.25, 0.0, 0.1736], ["Ge", 0.0, 0.75, 0.1736], ["Ge", 0.25, 0.5, 0.1736], ["Ge", 0.5, 0.25, 0.1736], ["Ge", 0.75, 0.0, 0.1736], ["Ge", 0.5, 0.75, 0.1736], ["Ge", 0.75, 0.5, 0.1736], ["Ge", 0.125, 0.125, 0.1302], ["Ge", 0.375, 0.375, 0.1302], ["Ge", 0.125, 0.625, 0.1302], ["Ge", 0.375, 0.875, 0.1302], ["Ge", 0.625, 0.125, 0.1302], ["Ge", 0.875, 0.375, 0.1302], ["Ge", 0.625, 0.625, 0.1302], ["Ge", 0.875, 0.875, 0.1302], ["Ge", 0.9958, 1.0, 0.0858], ["Ge", 0.25, 0.2518, 0.087], ["Ge", 0.0056, 0.4934, 0.0883], ["Ge", 0.2448, 0.7534, 0.0867], ["Ge", 0.5082, 0.9946, 0.0882], ["Ge", 0.7483, 0.2483, 0.0861], ["Ge", 0.4985, 0.5021, 0.0857], ["Ge", 0.7477, 0.7513, 0.0851], ["Ge", 0.1234, 0.3693, 0.0408], ["Ge", 0.3825, 0.1234, 0.0495], ["Ge", 0.1189, 0.8775, 0.0415], ["Ge", 0.3731, 0.6331, 0.0433], ["Ge", 0.6181, 0.3693, 0.0425], ["Ge", 0.868, 0.1186, 0.0412], ["Ge", 0.6263, 0.8798, 0.0382], ["Ge", 0.8779, 0.6162, 0.0476], ["Ge", 0.9713, 0.2611, 0.9986], ["Ge", 0.257, 0.01, 0.0061], ["Ge", 0.0182, 0.7159, 0.0034], ["Ge", 0.242, 0.5123, 0.0016], ["Ge", 0.5194, 0.2146, 0.0011], ["Ge", 0.7388, 0.0151, 0.99], ["Ge", 0.4526, 0.7975, 0.0013], ["Ge", 0.7673, 0.4782, 0.0057], ["O", 0.7034, 0.3115, 0.898], ["Mg", 0.7637, 0.8578, 0.7049], ["O", 0.9863, 0.098, 0.7089], ["O", 0.9725, 0.2229, 0.5216], ["Mg", 0.1754, 0.3609, 0.7021], ["Mg", 0.8404, 0.1434, 0.5016], ["O", 0.1192, 0.8523, 0.7295], ["Mg", 0.1918, 0.4082, 0.791], ["Mg", 0.7377, 0.5317, 0.7977], ["Mg", 0.9895, 0.57, 0.5909], ["Mg", 0.8484, 0.6034, 0.9188], ["Mg", 0.6764, 0.5307, 0.698], ["Mg", 0.337, 0.2414, 0.6535], ["O", 0.1679, 0.3891, 0.5219], ["O", 0.4472, 0.2494, 0.9556], ["O", 0.8669, 0.8671, 0.756], ["O", 0.647, 0.3823, 0.8153], ["O", 0.3399, 0.5706, 0.5159], ["Mg", 0.2776, 0.2718, 0.9508], ["Mg", 0.1436, 0.218, 0.5128], ["O", 0.4021, 0.0434, 0.5531], ["Mg", 0.0995, 0.112, 0.9217], ["Mg", 0.5099, 0.6061, 0.5082], ["O", 0.3513, 0.9045, 0.9825], ["O", 0.4879, 0.7459, 0.9532], ["Mg", 0.5678, 0.0259, 0.8369], ["O", 0.7286, 0.546, 0.96], ["Mg", 0.8289, 0.0919, 0.6757], ["O", 0.045, 0.9396, 0.5558], ["O", 0.4952, 0.7684, 0.534], ["Mg", 0.3309, 0.2484, 0.8645], ["Mg", 0.3844, 0.5126, 0.9034], ["Mg", 0.1727, 0.6647, 0.8464], ["Mg", 0.8949, 0.9082, 0.5245], ["O", 0.7983, 0.7428, 0.4878], ["O", 0.0246, 0.9791, 0.8954], ["Mg", 0.5706, 0.0602, 0.7395], ["Mg", 0.8001, 0.0177, 0.7894], ["Mg", 0.4335, 0.8237, 0.7007], ["Mg", 0.9223, 0.6427, 0.5149], ["Mg", 0.7462, 0.4708, 0.5984], ["Mg", 0.9208, 0.3013, 0.6318], ["O", 0.8563, 0.561, 0.6367], ["Mg", 0.7626, 0.9087, 0.5972], ["O", 0.1948, 0.2492, 0.8988], ["O", 0.0198, 0.3968, 0.5921], ["Mg", 0.356, 0.6865, 0.5589], ["Mg", 0.5445, 0.0233, 0.6563], ["O", 0.8603, 0.3676, 0.9842], ["Mg", 0.9024, 0.0671, 0.8648], ["Mg", 0.1873, 0.3382, 0.5873], ["Mg", 0.9957, 0.5322, 0.6692], ["Mg", 0.9291, 0.263, 0.7216], ["Mg", 0.8126, 0.7704, 0.801], ["Mg", 0.4849, 0.4691, 0.594], ["O", 0.6067, 0.5176, 0.5486], ["Mg", 0.497, 0.2963, 0.8177], ["O", 0.0091, 0.368, 0.6834], ["O", 0.8494, 0.8719, 0.8498], ["O", 0.4746, 0.1518, 0.8586], ["Mg", 0.8659, 0.3312, 0.9175], ["Mg", 0.5265, 0.8765, 0.5849], ["Mg", 0.5405, 0.6772, 0.6375], ["O", 0.3014, 0.2372, 0.7139], ["Mg", 0.3011, 0.6343, 0.7358], ["Mg", 0.4328, 0.7513, 0.8949], ["Mg", 0.2873, 0.8134, 0.6304], ["O", 0.2094, 0.1123, 0.9694], ["O", 0.312, 0.2973, 0.8091], ["O", 0.2303, 0.0378, 0.762], ["O", 0.9817, 0.0426, 0.8085], ["O", 0.7522, 0.3006, 0.6064], ["O", 0.7902, 0.9689, 0.9429], ["Mg", 0.1007, 0.6202, 0.9228], ["Mg", 0.0167, 0.744, 0.76], ["Mg", 0.6955, 0.3155, 0.7477], ["Mg", 0.7518, 0.2511, 0.8404], ["O", 0.4499, 0.9844, 0.4718], ["Mg", 0.2474, 0.8697, 0.7696], ["O", 0.1393, 0.6204, 0.4493], ["Mg", 0.1142, 0.7508, 0.6819], ["O", 0.2501, 0.3905, 0.6466], ["Mg", 0.3828, 0.8949, 0.5167], ["Mg", 0.7762, 0.708, 0.6412], ["O", 0.6558, 0.7548, 0.6002], ["Mg", 0.6631, 0.6913, 0.8613], ["Mg", 0.9547, 0.5016, 0.7531], ["O", 0.3815, 0.3415, 0.5723], ["Mg", 0.2596, 0.562, 0.643], ["O", 0.1641, 0.1686, 0.569], ["O", 0.8556, 0.8603, 0.6483], ["O", 0.8642, 0.783, 0.5648], ["O", 0.7579, 0.2881, 0.4782], ["Mg", 0.7192, 0.674, 0.5525], ["Mg", 0.9701, 0.3898, 0.5336], ["O", 0.9849, 0.2193, 0.9476], ["O", 0.3239, 0.2338, 0.4817], ["Mg", 0.0479, 0.9991, 0.752], ["O", 0.282, 0.4684, 0.7423], ["O", 0.6608, 0.6891, 0.8021], ["Mg", 0.5503, 0.2373, 0.9058], ["O", 0.7459, 0.7504, 0.9112], ["O", 0.5, 0.4294, 0.4772], ["O", 0.0999, 0.6316, 0.634], ["Mg", 0.5412, 0.8066, 0.7929], ["O", 0.5481, 0.8524, 0.8611], ["Mg", 0.4699, 0.1311, 0.5039], ["O", 0.0434, 0.6167, 0.7192], ["O", 0.9175, 0.9988, 0.473], ["Mg", 0.9929, 0.8417, 0.6064], ["O", 0.8078, 0.2034, 0.7814], ["Mg", 0.7064, 0.1517, 0.579], ["O", 0.6598, 0.7079, 0.6883], ["O", 0.9351, 0.254, 0.8617], ["Mg", 0.0759, 0.364, 0.8779], ["O", 0.6263, 0.0115, 0.6028], ["Mg", 0.6277, 0.4511, 0.873], ["O", 0.1374, 0.6211, 0.9838], ["O", 0.5388, 0.6018, 0.892], ["O", 0.9702, 0.4992, 0.4816], ["O", 0.9788, 0.4811, 0.9096], ["O", 0.7785, 0.5514, 0.8624], ["O", 0.1313, 0.1267, 0.4541], ["O", 0.441, 0.993, 0.7078], ["O", 0.0244, 0.7095, 0.878], ["Mg", 0.2863, 0.06, 0.7037], ["O", 0.246, 0.0908, 0.6464], ["O", 0.3935, 0.7697, 0.7601], ["Mg", 0.9939, 0.109, 0.5691], ["O", 0.2835, 0.6538, 0.8923], ["O", 0.5859, 0.2158, 0.5384], ["O", 0.94, 0.1229, 0.6265], ["O", 0.2955, 0.7049, 0.6822], ["Mg", 0.9197, 0.837, 0.9107], ["O", 0.2832, 0.8405, 0.5701], ["O", 0.6212, 0.9602, 0.7847], ["O", 0.9588, 0.7233, 0.9546], ["O", 0.3929, 0.6114, 0.6093], ["O", 0.847, 0.5343, 0.5518], ["O", 0.076, 0.6604, 0.541], ["Mg", 0.4237, 0.3529, 0.7316], ["O", 0.2467, 0.8145, 0.4851], ["O", 0.0396, 0.3432, 0.7678], ["Mg", 0.1692, 0.5545, 0.5079], ["Mg", 0.0311, 0.8849, 0.8419], ["O", 0.6283, 0.123, 0.9775], ["O", 0.5052, 0.2081, 0.7652], ["O", 0.457, 0.8474, 0.6404], ["O", 0.2867, 0.4498, 0.9547], ["O", 0.454, 0.3733, 0.8786], ["Mg", 0.9718, 0.218, 0.8027], ["Mg", 0.1448, 0.8164, 0.5361], ["O", 0.5735, 0.3963, 0.7117], ["Mg", 0.0731, 0.049, 0.6568], ["O", 0.7752, 0.252, 0.6925], ["Mg", 0.9547, 0.5686, 0.8484], ["O", 0.1266, 0.8828, 0.6408], ["Mg", 0.4663, 0.19, 0.5818], ["Mg", 0.2474, 0.0295, 0.586], ["Mg", 0.3454, 0.3916, 0.5157], ["O", 0.1217, 0.4945, 0.8382], ["Mg", 0.626, 0.6639, 0.9404], ["O", 0.5019, 0.2008, 0.6411], ["Mg", 0.6345, 0.3677, 0.5157], ["O", 0.1422, 0.7909, 0.8084], ["O", 0.9158, 0.629, 0.7942], ["Mg", 0.3297, 0.1703, 0.7708], ["O", 0.8151, 0.0428, 0.5499], ["O", 0.7278, 0.0748, 0.8558], ["Mg", 0.6367, 0.3114, 0.6585], ["O", 0.6087, 0.1323, 0.4455], ["O", 0.685, 0.0095, 0.6959], ["O", 0.6118, 0.6216, 0.4535], ["O", 0.7873, 0.4717, 0.7436], ["Mg", 0.7111, 0.9143, 0.8884], ["O", 0.6087, 0.4985, 0.6369]]}, "definitions": "The barrier for holes is the channel's valence edge less the insulator's, and that for electrons is the insulator's conduction edge less the channel's. By our own rule, the glass's valence edge passes over one filled level for every 20 anions, which in oxides usually puts it 0.2 to 0.7 eV under the highest, and with nitrogen can put it further. Its conduction edge passes over up to as many empty levels that are spread over fewer than ten atoms.", "run_times": ["r²SCAN and HSE06 on the channel's crystal in our DFT code (8 atoms): 44 s on 16 vCPUs (Intel Xeon).", "melt, quench and vibrations of the glass with PET-MAD, 6 runs (132 atoms): 2,167 to 2,276 s each on 4 vCPUs (AMD EPYC).", "r²SCAN relaxation of the glass in our DFT code, 6 runs (132 atoms): 111 to 925 s each on 16 vCPUs (AMD EPYC, Intel Xeon).", "levels of the glass in our DFT code, once with HSE06 and twice with dielectric-dependent PBE0, 6 runs (132 atoms): 323 to 548 s each on 16 vCPUs (AMD EPYC).", "melt and quench of the insulator on the channel with PET-MAD, 10 runs (264 atoms): 1,335 to 1,858 s each on 16 vCPUs (AMD EPYC).", "r²SCAN relaxation of the stack in our DFT code, 10 runs (264 atoms): 199 to 702 s each on 16 vCPUs (AMD EPYC, Intel Xeon)."]}